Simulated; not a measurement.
{"formula": "SrAl5", "space_group": "P6/mmm", "property": "orbital make-up of the electronic states", "method": {"name": "r²SCAN, with Löwdin's projections of the states", "program": "our DFT code", "known_error": "In our tests on 61 crystals, our DFT code and VASP agreed within 0.05 eV on a centre and 1 point on a share nine times in ten, but another choice of orbitals often changes a share by 10 to 60% of itself, and typically moves a centre by 0.1 eV, or by 0.3 for an early metal's d and 0.7 for a metal's p."}, "notes": ["Our DFT code projects the states on free atoms' orbitals, made orthogonal by Löwdin's method, and our own script averages over energy, so counts and shares are approximate.", "A shell's centre is the mean energy of the middle 80% of its filled states, over all its element's atoms, and its marks are the means around their 10% and 90% points. Its count includes its share of the bonds, so a formally empty shell has one too.", "Energies are from the Fermi level, and states are counted down to −17 eV. A shell may have gaps between its marks, so its centre is a mean and needn't be a level. Weight in a distant band can pull a mark far out, and the centre too.", "Densities of states are of both spins, and are converged to about 5%, except beside narrow peaks and in dips. Those at the Fermi level are averaged over about 0.1 eV, so beside a steep edge they take in its tail.", "The rest of the states lies in shells that aren't named, such as most elements' outer s, or in no orbital, as between the atoms. Most metals' empty p shells aren't projected on, so their neighbours' counts and shares take in part of that weight.", "The empty d shell of Sr is projected on for the shares, and not for the counts.", "The d shell of Sr is wide enough to take in part of the neighbours' states, so its weight at the Fermi level can be too high."], "structure": {"cell": {"a": 5.74, "c": 4.345}, "sites": [["Sr", "1a", 0, 0, 0], ["Al", "2c", "1/3", "2/3", 0], ["Al", "3g", 0.5, 0, 0.5]], "relaxed_in": "r²SCAN", "starting_structure": "a calculated one from the Open Quantum Materials Database"}, "values": {"filled_shells": {"Al 3p": {"electrons_per_atom": 2.3, "centre_eV": -3.52, "lower_mark_eV": -7.7, "upper_mark_eV": -0.6}}, "states_at_the_fermi_level_per_eV_per_atom": 0.4, "mean_states_per_eV_per_atom_in_ranges_from_the_fermi_level": {"−1.5 to 0 eV": 0.39, "−0.3 to 0 eV": 0.4, "0 to 0.3 eV": 0.35, "0 to 1.5 eV": 0.42}, "shares_at_the_fermi_level_percent": {"Al 3p": 59, "Sr 4d": 15, "the rest": 27}, "states_at_the_fermi_level_per_eV_per_atom_of_its_element": {"Sr 4d": 0.35, "Al 3p": 0.28}}, "ground_state": {"method": "r²SCAN", "program": "our DFT code", "energy_above_hull_meV_per_atom": 63, "magnetic_order": "none"}, "notes_on_the_results": {"notes": ["Within 1.5 eV of the Fermi level the density of states, per eV and atom and averaged over about 0.1 eV, is highest (0.54) at +0.75 eV. Within 1.5 eV of the Fermi level it is lowest (0.29) at −1.15 eV."]}, "run_times": {"this_property": ["Our DFT code, r²SCAN single point with density of states, 2 runs (6 atoms, 392 k-points, 2,535-point k-mesh for the density of states): 13 to 15 s each on 4 vCPUs (AMD EPYC).", "Of these, the runs added for the analysis of the shells (methods run: r²SCAN) used 60 vCPU-seconds.", "Of these, the runs added for the analysis of the Fermi level (methods run: r²SCAN) used 52 vCPU-seconds.", "A calculation may also rest on runs that weren't added for it."]}}